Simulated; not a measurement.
{"formula": "Ba4Bi2O", "space_group": "P2_1/m", "property": "spin–orbit splittings at the band edges", "method": {"name": "r²SCAN with spin–orbit coupling", "program": "dft", "known_error": "In our tests on 11 semiconductors with no atom heavier than tellurium, r²SCAN's split-off energies were typically 5% under the measured ones (in Carrier and Wei, arXiv:cond-mat/0403409), while its gaps are usually too narrow, and its spin splittings have had only one test against measurement (Sakano et al., arXiv:1205.3005)."}, "notes": ["The bands, and so the gap, were made self-consistent with spin–orbit coupling, with no atom moved.", "The crystal has an inversion, which with time reversal keeps every level twofold, so no band's spins are split.", "The remaining notes are on the crystal's structure and ground state.", "The ground state's two gaps alone don't show whether spin–orbit coupling has inverted the bands.", "Without spin–orbit coupling, the gap in r²SCAN+rVV10 of a compound of Pb, Bi or Po can be far wider than the real one, as it is in PbTe and Bi₂Te₃.", "With spin–orbit coupling a gap in r²SCAN+rVV10 is usually too narrow, unless the bands are inverted, so it needn't be nearer the real one than the gap without."], "caution": "Some of these results are doubtful; see the notes after them.", "values": {"r²SCAN_gap_without_the_coupling_eV": 1.02, "r²SCAN_gap_with_the_coupling_eV": 0.62, "valence_top_at": "Γ", "conduction_bottom_at": "Γ", "valence_spin_splitting_meV": 0, "valence_spin_splitting_coefficient_α_eV_Å": 0, "conduction_spin_splitting_meV": 0, "conduction_spin_splitting_coefficient_α_eV_Å": 0}, "structure": {"cell": {"a": 7.297, "b": 7.651, "c": 10.478, "beta": 111.38}, "sites": [["Ba", "2e", 0.0863, 0.25, 0.3512], ["Ba", "2e", 0.1312, 0.25, 0.9513], ["Ba", "4f", 0.4808, 0.5025, 0.731], ["Bi", "2e", 0.7009, 0.25, 0.0391], ["Bi", "2e", 0.8061, 0.25, 0.5858], ["O", "2e", 0.2983, 0.25, 0.2117]], "relaxed_in": "r²SCAN+rVV10", "starting_structure": "a calculated one from the Alexandria database"}, "ground_state": {"method": "r²SCAN+rVV10", "program": "dft", "energy_above_hull_meV_per_atom": 51, "magnetic_order": "none"}, "notes_on_the_results": {"notes": ["In so narrow a gap the coupling may have inverted the bands, which this calculation doesn't check.", "Without the coupling, the valence edge at Γ has three levels within 311 meV. With it, the second pair of levels there lies 227 meV lower than the first, and the third 633 meV lower. The closest fit to one threefold level has a split-off energy of 461 meV. That doesn't count as a value, since levels so far apart may be unrelated, and fit by chance.", "Without the coupling, the conduction edge isn't a threefold level that lies clear of the other bands, so it gets no split-off energy.", "The remaining notes are on the crystal's structure and ground state.", "The crystal lies 51 meV per atom above another structure of this formula, one from the Materials Project in space group I4mm."]}, "run_times": {"this_property": ["r²SCAN single point (14 atoms, 24 k-points): 16 s on 4 vCPUs (AMD EPYC).", "r²SCAN single point (14 atoms, 72 k-points): 11 s on 16 vCPUs (AMD EPYC).", "r²SCAN single point with band energies (14 atoms, 24 k-points, bands at 55 k-points): 12 s on 16 vCPUs (AMD EPYC).", "r²SCAN single point with band energies (14 atoms, 24 k-points, bands at 5 k-points): 13 s on 4 vCPUs (AMD EPYC).", "r²SCAN+SOC single point with band energies (14 atoms, 24 k-points, with a search for the band edges over many further k-points): 26 s on 16 vCPUs (AMD EPYC).", "Together these used 15 vCPU-minutes."]}}